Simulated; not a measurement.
{"formula": "Sr2Zn3O5", "space_group": "Immm", "property": "Seebeck coefficient against doping and temperature", "of": {"carriers": "holes"}, "method": {"name": "Boltzmann equation at a constant relaxation time, on r²SCAN's bands with spin–orbit coupling", "program": "The DFT code and BoltzTraP2 26.3.1", "known_error": "In our tests on 18 doped crystals with gaps under 1 eV in r²SCAN, it missed 76 measured coefficients by 24 μV/K in the median, and nine in ten by under 100. Our checks add no k-points between the lines that a note describes, so a value can occasionally be off by several times what they show, above all where many bands cross near an edge, as in a supercell."}, "notes": ["Each mass is that of one parabolic band with as many holes and the same conductivity or Seebeck coefficient. Those are of the holes alone, and count the undoped crystal's own among them.", "While one sign of carrier conducts, the coefficient depends on how the relaxation time changes with energy, and not on its length. The second set of values has scattering in proportion to the density of states, which in doped crystals missed measurements by more, nearly always falling short, and sometimes had the wrong sign.", "The highest power factor is sought among the dopings of 10¹⁷ to 10²¹ per cm³ that give the coefficient the carriers' own sign, and leave the Fermi level within 0.5 eV of the gap.", "Doping only moves the Fermi level in the static crystal's bands, which is crude at 10²¹ per cm³. Phonon drag and polarons are left out, and whether the crystal can be so doped or so heated isn't calculated.", "The remaining notes are on the crystal's structure and ground state.", "The gap of an oxide of Zn, Cd, In or tetravalent Sn in r²SCAN is often half the real one."], "caution": "Some of these results are doubtful; see the notes after them.", "structure": {"cell": {"a": 3.361, "b": 4.2, "c": 18.297}, "sites": [["Sr", "4i", 0, 0, 0.3932], ["Zn", "2a", 0, 0, 0], ["Zn", "4i", 0, 0, 0.2146], ["O", "2d", 0.5, 0, 0.5], ["O", "4i", 0, 0, 0.1061], ["O", "4j", 0.5, 0, 0.2777]], "relaxed_in": "r²SCAN", "starting_structure": "a calculated one from the Open Quantum Materials Database"}, "values": {"net_doping_per_cm3": [1e+18, 1e+19, 1e+20, 1e+21], "seebeck_coefficient_microvolt_per_K": {"300 K": [636, 438, 240, 61], "600 K": [696, 498, 300, 108], "900 K": [492, 530, 335, 140]}, "seebeck_coefficient_with_scattering_by_density_of_states_microvolt_per_K": {"300 K": [632, 434, 236, 55], "600 K": [683, 490, 291, 96], "900 K": [-369, 473, 323, 128]}, "seebeck_coefficient_by_axis_microvolt_per_K": {"a": {"300 K": [635, 436, 238, 58], "600 K": [688, 490, 292, 92], "900 K": [23, 499, 314, 107]}, "b": {"300 K": [635, 437, 239, 60], "600 K": [695, 497, 299, 108], "900 K": [628, 532, 335, 141]}, "c": {"300 K": [702, 503, 302, 94], "600 K": [749, 554, 354, 143], "900 K": [-208, 545, 375, 165]}}, "conductivity_over_relaxation_time_1e18_per_ohm_m_s": {"300 K": [0.021, 0.21, 2.1, 20], "600 K": [0.02, 0.2, 2.0, 19], "900 K": [0.024, 0.19, 1.9, 18]}, "conductivity_over_relaxation_time_by_axis_1e18_per_ohm_m_s": {"a": {"300 K": [0.0045, 0.045, 0.44, 4.1], "600 K": [0.0042, 0.042, 0.41, 3.8], "900 K": [0.0074, 0.038, 0.37, 3.3]}, "b": {"300 K": [0.057, 0.57, 5.6, 53], "600 K": [0.054, 0.54, 5.4, 51], "900 K": [0.058, 0.52, 5.1, 49]}, "c": {"300 K": [0.0011, 0.011, 0.12, 2.2], "600 K": [0.0018, 0.018, 0.18, 2.4], "900 K": [0.0063, 0.022, 0.22, 2.5]}}, "undoped_seebeck_coefficient_microvolt_per_K": {"600 K": -474, "900 K": -317}, "undoped_seebeck_coefficient_with_scattering_by_density_of_states_microvolt_per_K": {"600 K": -814, "900 K": -546}, "undoped_seebeck_coefficient_by_axis_microvolt_per_K": {"a": {"600 K": -777, "900 K": -549}, "b": {"600 K": -59, "900 K": -21}, "c": {"600 K": -844, "900 K": -577}}, "undoped_conductivity_over_relaxation_time_1e18_per_ohm_m_s": {"600 K": 0.00054, "900 K": 0.022}, "undoped_conductivity_over_relaxation_time_by_axis_1e18_per_ohm_m_s": {"a": {"600 K": 0.00042, "900 K": 0.017}, "b": {"600 K": 0.00073, "900 K": 0.029}, "c": {"600 K": 0.00048, "900 K": 0.019}}, "undoped_carriers_of_each_sign_per_cm3": {"600 K": 5600000000000000.0, "900 K": 2.3e+17}, "fermi_level_below_the_valence_band_top_eV": {"300 K": [-0.14, -0.08, -0.01, 0.11], "600 K": [-0.31, -0.2, -0.07, 0.11], "900 K": [-0.5, -0.33, -0.14, 0.09]}, "conductivity_mass_in_electron_masses": {"300 K": [1.4, 1.4, 1.4, 1.4], "600 K": [1.4, 1.4, 1.4, 1.5], "900 K": [1.5, 1.5, 1.5, 1.6]}, "seebeck_mass_in_electron_masses": {"300 K": [3.0, 3.0, 2.9, 2.1], "600 K": [2.4, 2.4, 2.4, 2.0], "900 K": [2.1, 2.1, 2.1, 1.9]}, "highest_power_factor_over_relaxation_time_1e10_W_per_m_K2_s": {"300 K": 14, "600 K": 26, "900 K": 37}, "doping_at_that_power_factor_per_cm3": {"300 K": 2e+20, "600 K": 5e+20, "900 K": 7e+20}, "seebeck_coefficient_at_that_power_factor_microvolt_per_K": {"300 K": 168, "600 K": 169, "900 K": 172}, "gap_of_these_bands_eV": 0.99}, "ground_state": {"method": "r²SCAN", "program": "dft", "energy_above_hull_meV_per_atom": 82, "magnetic_order": "none"}, "notes_on_the_results": {"notes": ["The undoped crystal's own electrons and holes change the coefficient by 10 μV/K or more up to 10¹⁸ per cm³ at 900 K, and the second set's often at heavier doping and lower temperature too. Those values hang on the gap, and on giving electrons and holes the same relaxation time. r²SCAN usually makes a gap too narrow. HSE06 gives these bands a gap of 2.01 eV.", "The bands have a gap of 0.99 eV, against a gap of 0.99 eV without spin–orbit coupling.", "Within 0.3 eV of their top, the valence bands have maxima at the zone-boundary point k = (0.5, 0.5, 0) (one valley). Here k is in the reciprocal axes of the conventional cell. Valleys with a barrier of under 15 meV between them count as one. Where two bands cross, the interpolation can make the crossing look like a valley.", "The sums count the calculated bands' states within 1.2 eV of the band edges, with BoltzTraP2's limit on the Fermi function's argument (fd._FD_XMAX) set to 60. For the second set, our script finds the mean squared velocity at each energy in bins of 0.005 meV, on up to eight randomly shifted k-meshes.", "BoltzTraP2 interpolated the bands from 1,244 k-points that symmetry leaves distinct, and misses further points near the edges by about 1 meV. The crystal's lattice planes lie up to 9.1 Å apart, so each k-point near a band edge was put on a line of 16 across the zone, at right angles to those planes. As a check, the sums were repeated with lines of half as many, and with a Fourier series that is smoother from one line to the next, each time with other random shifts. That changes the given tables of Seebeck coefficients and conductivities by 1% or less, with a coefficient's size taken as at least 86 μV/K and at most 500.", "The undoped values hang on the gap, and the coefficient above all on the assumption that electrons and holes have the same relaxation time. At 600 K they hold only for a perfect crystal, since a real one's defects can outnumber so few carriers. At 300 K so few carriers cross the gap that they aren't given.", "The values without an axis are for grains of all orientations side by side. It can conduct under 5% as well along c as it does at best, so the coefficient there is of little use, and a few carriers of the other sign can set it."]}, "run_times": {"this_property": ["r²SCAN+SOC single point with band energies, 3 runs (10 atoms, 160 k-points): from 11 s (bands at 67 k-points) to 26 s (bands at 188 k-points) on 16 vCPUs (AMD EPYC), summing to 60 s.", "r²SCAN+SOC single point with band energies, 4 runs (10 atoms, 160 k-points): from 60 s (bands at 220 k-points) to 3.5 min (bands at 219 k-points) on 4 vCPUs (Intel Xeon), summing to 10 min.", "BoltzTraP2, band interpolation and Boltzmann transport, 3 runs (10 atoms, 4 bands): from 16 s (670 irreducible k-points) to 24 s (1,244 irreducible k-points) on 4 vCPUs (AMD EPYC), summing to 58 s.", "BoltzTraP2, band interpolation and search for valleys (10 atoms, 4 bands, 372 irreducible k-points): 3 s on 4 vCPUs (AMD EPYC).", "Together these used 61 vCPU-minutes."]}}